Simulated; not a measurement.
{"subject": "A step of wet etching: the Si–Ge bond of SiH₂(GeH₃)–GeH₃, attacked in water by HF with acetic acid, with 3 further water molecules", "context": "The cluster is a free molecule that stands for one site of SiGe, with no lattice to hold it. The etchant is met in HF diluted with acetic acid. Clusters and etchants are crossed systematically, so this needn't be a workable etch, and one step's rate isn't a film's etch rate.", "cluster_smiles": "[GeH3][SiH2:1][GeH3:2]", "etchant_smiles": "[FH:3].CC(O)=O", "numbered_atoms": "1 is the centre, 2 leaves it, and 3 or an atom like it attacks. Protons on N, O, S and halogens are free to move, so the names are of the starting forms.", "total_charge": 0, "method": {"search": "A learned potential (OrbMol-v2), with a correction for the solvent that we fitted to DFT, searched at random for the complexes, intermediates and saddles, with protons passing directly or by way of the other molecules. It kept only paths on which the named etchant breaks the named bond, though a water may bind the centre too, and which leave the cluster's other bonds whole. So an attack by another of the molecules, on another bond or on a capping group may be faster. Most of that search ran on a quicker network that we taught to copy the potential, which then refined the lowest. All structures are closed shells, so no path by way of radicals, or of the solid's own electrons and holes, was searched.", "structures_and_vibrations": "B3LYP-D4 in PySCF, in a C-PCM continuum of water with SMD's radii (but at least 2 Å for metals), then converged the lowest candidates, followed each saddle downhill to both its ends by relaxations in short steps, and gave the vibrations, by differences of its forces. Its basis is def2-SVP on H to F, and def2-TZVP on heavier atoms without the main groups' f functions, with diffuse functions on N, chalcogens and halogens. Every structure, vibration and energy here is from DFT or beyond. ", "energies": "Final energies are single points by PySCF, in the def2-TZVPD basis with density fitting, in SMD's continuum of water at 25 °C, with SMD18's radii for Br and I and at least 2 Å for each metal. Elements past Kr have def2's scalar-relativistic core potentials, and there is no other relativity, no spin–orbit coupling and no counterpoise correction. The second continuum is C-PCM, with 1.2 times the van der Waals radii (1.32 Å for H, and at least 2.4 Å for metals) and no surface tensions. The values in a vacuum are on the same structures. There most ions with two or more negative charges don't bind their last electrons, which only the basis holds in. CCSD(T) is a composite estimate of its basis limit in a vacuum, with ωB97M-V's solvation energy added: Hartree–Fock in quadruple zeta, MP2's correlation extrapolated from triple and quadruple zeta (both by PySCF), and Psi4's DLPNO-CCSD(T) less its local MP2 in triple zeta, with its normal cut-offs, but for a tight one on pairs and looser ones on triples. The bases are jun-cc-pV(n+d)Z for H, B to F and Al to Cl, cc-pwCVnZ for the d block, and aug-cc-pwCVnZ less its highest diffuse shell for the heavier p block, with core potentials from Cu on. The d block's outer cores and the heavier p block's d shells are correlated, and other cores are frozen. On 14 small reactions of ours, the local approximation was 0.014 eV (0.6% of their mean size) from canonical CCSD(T) on average, and at most 0.04 eV (3%), and bound every complex a little too weakly.", "charges_and_bond_orders": "Charges, Wiberg's bond orders (both in intrinsic atomic orbitals) and frontier levels are ωB97M-V's in SMD. Atoms are numbered by their lines in that point's own structure, and angles are in degrees.", "free_energies": "A free energy adds to each method's energy the zero-point and thermal terms of a rigid rotor and harmonic oscillator, with Grimme's free-rotor entropy for soft modes, at 1 mol/L. Each state is the lowest arrangement that was found for it, with no symmetry number or entropy of conformers, so values are for one bond. Changes of conformer and of hydrogen bonds, the moves of protons away from an intermediate's centre or within the reactants' and products' complexes, and a metal's uptake of water are all taken to be fast.", "barriers_and_rates": "The barrier is the largest rise in free energy along the path, from the separate reactants, their complex, or any intermediate that is reached before that rise's top. B3LYP-D4, with estimated thermal terms, judges which minima off the path are so reached. But where such a minimum seemed deep enough to raise the barrier, and its way in lay within about 30 kJ/mol of that top, ωB97M-V at 25 °C settles it for all methods. Every method's barrier is along the path that is lowest by ωB97M-V, which needn't be its own lowest. Rates are Eyring's, with no tunnelling or recrossing. The continuum is that of pure water at 25 °C at every temperature, which is a rough stand-in for a hot or concentrated bath, and its own entropy is counted in the energy. Bringing molecules together costs a gas's entropy here, so a barrier from the separate reactants probably grows too fast with temperature, by roughly 15 kJ/mol in 100 K, and these rates give no reliable activation energy."}, "known_errors": "These calculations missed their check against measurements, in every method. On 31 measured rates of molecules in water, ωB97M-V's barriers are 13 kJ/mol (17%) off on average, which is over a hundredfold in rate. It orders 49 of 53 clearly different pairs of molecules' rates rightly, but its differences are about as far off as the measured ones are large. Against 19 etch rates of Si, Ge and their compounds, each taken as one site's barrier, it's 27 kJ/mol (30%) off, and orders only 16 of 21 clear pairs rightly, so it doesn't predict selectivities. Its 22 activation energies are 30 kJ/mol (51%) too low on average. No molecule tested an oxidation, fluoride's attack on Si, or any bond of Si or Ge but Si–O, and nothing tested HfO₂, ZrO₂, a low-k film or any III–V compound but AlN. For bonds of Ge, ωB97M-V rightly makes SiGe slower than Si in TMAH, but with a barrier 40 kJ/mol (46%) too high. That of Ge in H₂O₂ is 57 (83%) too high, which wrongly makes it slower than Si there, though it really etches far faster. In our own tests, three new searches in place of the one, with an earlier and less thorough way of following them up, moved 102 barriers by 4 kJ/mol (6%) on average, 13 of them by over 10, and by at most 26. Converging and vibrating the structures again in a triple-zeta basis on every atom moved 21 smaller cases' barriers by 1.2 kJ/mol (1.4%) on average, and by at most 4. The forces leave out the grid's response. Adding it, on a finer grid, moved 34 structures' free energies by 0.3 kJ/mol on average (0.4% of a typical barrier), and by at most 3.", "separate_reactants": {"about": "The zero of every level is the cluster alone at 1 mol/L, and the etchant together with its waters at 1 mol/L, each in the continuum. That leaves out the coming together of C₂H₄O₂ and HF from a dilute bath, whose free energy is +5 kJ/mol by ωB97M-V at 1 mol/L, from three waters round each.", "cluster": {"centre": "Si2", "centre's_charge": 0.28, "centre's_neighbours": [{"atoms": "Si2–Ge3", "group": "GeH₃, which leaves", "length_ang": 2.39, "bond_order": 1.0, "charge": 0.23}, {"atoms": "Si2–Ge1", "group": "GeH₃", "length_ang": 2.391, "bond_order": 1.0, "charge": 0.23, "angle_from_the_leaving_atom": 111}, {"atoms": "Si2–H7", "group": "H", "length_ang": 1.488, "bond_order": 0.96, "charge": -0.12, "angle_from_the_leaving_atom": 110}, {"atoms": "Si2–H8", "group": "H", "length_ang": 1.488, "bond_order": 0.96, "charge": -0.12, "angle_from_the_leaving_atom": 109}], "highest_filled_eV": -9.557, "lowest_empty_eV": 1.316}, "etchant_with_its_waters": {"molecules": "C₂H₄O₂ + HF + 3 H₂O", "highest_filled_eV": -10.749}}, "mechanism": "associative: the centre takes a new group, and the bond breaks afterwards", "lowest_path_found": [{"point": "the reactants' complex", "molecules": "C₂H₄O₂ + Ge₂SiH₈ + HF + 3 H₂O", "free_energy_at_25_C_kJ_per_mol": {"ωB97M-V": 30.1, "PBE0-D3(BJ)": 30.8, "r²SCAN-D4": 36.3, "LC-ωPBE-D3(BJ)": 27.1, "ωB97M-V in C-PCM": 41.0}, "energy_without_thermal_terms_by_ωB97M-V_kJ_per_mol": -19.2, "centre": "Si2", "centre's_charge": 0.27, "centre's_neighbours": [{"atoms": "Si2–Ge3", "group": "GeH₃, which leaves", "length_ang": 2.39, "bond_order": 1.0, "charge": 0.24}, {"atoms": "Si2–Ge1", "group": "GeH₃", "length_ang": 2.39, "bond_order": 1.0, "charge": 0.24, "angle_from_the_leaving_atom": 110}, {"atoms": "Si2–H15", "group": "H", "length_ang": 1.483, "bond_order": 0.96, "charge": -0.12, "angle_from_the_leaving_atom": 110}, {"atoms": "Si2–H16", "group": "H", "length_ang": 1.488, "bond_order": 0.96, "charge": -0.11, "angle_from_the_leaving_atom": 109}]}, {"point": "saddle 1", "what": "Between the two ends of its descents, Si2–F4 forms, H27 moves from F4 to O10 and H29 moves from O10 to O11.", "unstable_mode_per_cm": "460i", "that_mode_mostly_changes": ["O11–H29", "O10–H29"], "free_energy_at_25_C_kJ_per_mol": {"ωB97M-V": 75.7, "PBE0-D3(BJ)": 75.5, "r²SCAN-D4": 71.7, "LC-ωPBE-D3(BJ)": 78.2, "ωB97M-V in C-PCM": 87.6}, "energy_without_thermal_terms_by_ωB97M-V_kJ_per_mol": 23.8, "centre": "Si2", "centre's_charge": 0.52, "centre's_neighbours": [{"atoms": "Si2–Ge3", "group": "GeH₃, which leaves", "length_ang": 2.485, "bond_order": 0.83, "charge": 0.07}, {"atoms": "Si2–Ge1", "group": "GeH₃", "length_ang": 2.393, "bond_order": 0.97, "charge": 0.19, "angle_from_the_leaving_atom": 95}, {"atoms": "Si2–F4", "group": "F", "length_ang": 2.022, "bond_order": 0.22, "charge": -0.66, "hydrogen_bonds_accepted": 1, "angle_from_the_leaving_atom": 178}, {"atoms": "Si2–H15", "group": "H", "length_ang": 1.485, "bond_order": 0.92, "charge": -0.15, "angle_from_the_leaving_atom": 94}, {"atoms": "Si2–H16", "group": "H", "length_ang": 1.484, "bond_order": 0.93, "charge": -0.15, "angle_from_the_leaving_atom": 95}], "other_changing_bonds": [{"atoms": "F4–H27", "length_ang": 1.432, "bond_order": 0.2}, {"atoms": "O10–H27", "length_ang": 1.034, "bond_order": 0.64}, {"atoms": "O10–H29", "length_ang": 1.175, "bond_order": 0.45}, {"atoms": "O11–H29", "length_ang": 1.242, "bond_order": 0.39}], "other_imaginary_modes_counted_as_real_per_cm": ["50i"]}, {"point": "intermediate 1", "what": "an adduct", "molecules": "Ge₂SiH₈F⁻ + C₂H₄O₂ + H₃O⁺ + 2 H₂O", "free_energy_at_25_C_kJ_per_mol": {"ωB97M-V": 74.2, "PBE0-D3(BJ)": 75.4, "r²SCAN-D4": 73.1, "LC-ωPBE-D3(BJ)": 80.9, "ωB97M-V in C-PCM": 88.2}, "energy_without_thermal_terms_by_ωB97M-V_kJ_per_mol": 14.9, "centre": "Si2", "centre's_charge": 0.6, "centre's_neighbours": [{"atoms": "Si2–Ge3", "group": "GeH₃, which leaves", "length_ang": 2.539, "bond_order": 0.76, "charge": 0.01}, {"atoms": "Si2–Ge1", "group": "GeH₃", "length_ang": 2.395, "bond_order": 0.96, "charge": 0.17, "angle_from_the_leaving_atom": 91}, {"atoms": "Si2–F4", "group": "F", "length_ang": 1.866, "bond_order": 0.3, "charge": -0.66, "hydrogen_bonds_accepted": 1, "angle_from_the_leaving_atom": 177}, {"atoms": "Si2–H15", "group": "H", "length_ang": 1.489, "bond_order": 0.9, "charge": -0.17, "angle_from_the_leaving_atom": 89}, {"atoms": "Si2–H16", "group": "H", "length_ang": 1.487, "bond_order": 0.91, "charge": -0.16, "angle_from_the_leaving_atom": 92}]}, {"point": "saddle 2", "what": "Between the two ends of its descents, Si2–Ge3 breaks.", "unstable_mode_per_cm": "98i", "that_mode_mostly_changes": ["Si2–Ge3"], "free_energy_at_25_C_kJ_per_mol": {"ωB97M-V": 87.3, "PBE0-D3(BJ)": 98.6, "r²SCAN-D4": 91.5, "LC-ωPBE-D3(BJ)": 104.4, "ωB97M-V in C-PCM": 101.4}, "energy_without_thermal_terms_by_ωB97M-V_kJ_per_mol": 39.9, "note": "By ωB97M-V, with the thermal terms, it lies under a neighbouring minimum, and so is no barrier from that side.", "centre": "Si2", "centre's_charge": 0.91, "centre's_neighbours": [{"atoms": "Si2–Ge3", "group": "GeH₃, which leaves", "length_ang": 3.614, "bond_order": 0.06, "charge": -0.34}, {"atoms": "Si2–Ge1", "group": "GeH₃", "length_ang": 2.394, "bond_order": 0.97, "charge": 0.2, "angle_from_the_leaving_atom": 80}, {"atoms": "Si2–F4", "group": "F", "length_ang": 1.662, "bond_order": 0.57, "charge": -0.58, "hydrogen_bonds_accepted": 1, "angle_from_the_leaving_atom": 174}, {"atoms": "Si2–H15", "group": "H", "length_ang": 1.474, "bond_order": 0.92, "charge": -0.15, "angle_from_the_leaving_atom": 69}, {"atoms": "Si2–H16", "group": "H", "length_ang": 1.48, "bond_order": 0.92, "charge": -0.15, "angle_from_the_leaving_atom": 78}], "other_imaginary_modes_counted_as_real_per_cm": ["38i"]}, {"point": "intermediate 2", "what": "an intermediate with the bond broken and a new group on the centre", "molecules": "C₂H₄O₂ + GeSiH₅F + GeH₃⁻ + H₃O⁺ + 2 H₂O", "free_energy_at_25_C_kJ_per_mol": {"ωB97M-V": 89.8, "PBE0-D3(BJ)": 98.9, "r²SCAN-D4": 94.5, "LC-ωPBE-D3(BJ)": 111.2, "ωB97M-V in C-PCM": 107.3}, "energy_without_thermal_terms_by_ωB97M-V_kJ_per_mol": 31.4, "centre": "Si2", "centre's_charge": 0.89, "centre's_neighbours": [{"atoms": "Si2–Ge3", "group": "GeH₃, which leaves", "length_ang": 3.603, "bond_order": 0.06, "charge": -0.31}, {"atoms": "Si2–Ge1", "group": "GeH₃", "length_ang": 2.389, "bond_order": 0.97, "charge": 0.19, "angle_from_the_leaving_atom": 83}, {"atoms": "Si2–F4", "group": "F", "length_ang": 1.66, "bond_order": 0.56, "charge": -0.61, "hydrogen_bonds_accepted": 0, "angle_from_the_leaving_atom": 160}, {"atoms": "Si2–H15", "group": "H", "length_ang": 1.48, "bond_order": 0.92, "charge": -0.15, "angle_from_the_leaving_atom": 89}, {"atoms": "Si2–H16", "group": "H", "length_ang": 1.474, "bond_order": 0.91, "charge": -0.17, "angle_from_the_leaving_atom": 57}]}, {"point": "saddle 3", "what": "Between the two ends of its descents, H26 moves from O9 to Ge3.", "unstable_mode_per_cm": "691i", "that_mode_mostly_changes": ["O9–H26", "Ge3–H26"], "free_energy_at_25_C_kJ_per_mol": {"ωB97M-V": 77.1, "PBE0-D3(BJ)": 85.9, "r²SCAN-D4": 78.1, "LC-ωPBE-D3(BJ)": 91.8, "ωB97M-V in C-PCM": 88.4}, "energy_without_thermal_terms_by_ωB97M-V_kJ_per_mol": 36.9, "note": "By ωB97M-V, with the thermal terms, it lies under a neighbouring minimum, and so is no barrier from that side.", "centre": "Si2", "centre's_charge": 0.89, "centre's_neighbours": [{"atoms": "Si2–Ge3", "group": "GeH₃, which leaves", "length_ang": 3.618, "bond_order": 0.05, "charge": -0.16}, {"atoms": "Si2–Ge1", "group": "GeH₃", "length_ang": 2.392, "bond_order": 0.97, "charge": 0.2, "angle_from_the_leaving_atom": 81}, {"atoms": "Si2–F4", "group": "F", "length_ang": 1.668, "bond_order": 0.55, "charge": -0.59, "hydrogen_bonds_accepted": 1, "angle_from_the_leaving_atom": 161}, {"atoms": "Si2–H15", "group": "H", "length_ang": 1.475, "bond_order": 0.92, "charge": -0.15, "angle_from_the_leaving_atom": 59}, {"atoms": "Si2–H16", "group": "H", "length_ang": 1.48, "bond_order": 0.92, "charge": -0.15, "angle_from_the_leaving_atom": 90}], "other_changing_bonds": [{"atoms": "Ge3–H26", "length_ang": 1.94, "bond_order": 0.45}, {"atoms": "O9–H26", "length_ang": 1.165, "bond_order": 0.46}]}, {"point": "the products' complex", "molecules": "C₂H₄O₂ + GeSiH₅F + GeH₄ + 3 H₂O", "free_energy_at_25_C_kJ_per_mol": {"ωB97M-V": -42.6, "PBE0-D3(BJ)": -16.1, "r²SCAN-D4": -25.8, "LC-ωPBE-D3(BJ)": -33.3, "ωB97M-V in C-PCM": -37.7}, "energy_without_thermal_terms_by_ωB97M-V_kJ_per_mol": -87.9, "centre": "Si2", "centre's_charge": 0.92, "centre's_neighbours": [{"atoms": "Si2–Ge3", "group": "GeH₄, which leaves", "length_ang": 4.19, "bond_order": 0, "charge": 0.39}, {"atoms": "Si2–Ge1", "group": "GeH₃", "length_ang": 2.387, "bond_order": 0.97, "charge": 0.19}, {"atoms": "Si2–F4", "group": "F", "length_ang": 1.661, "bond_order": 0.56, "charge": -0.62, "hydrogen_bonds_accepted": 0}, {"atoms": "Si2–H15", "group": "H", "length_ang": 1.473, "bond_order": 0.92, "charge": -0.16}, {"atoms": "Si2–H16", "group": "H", "length_ang": 1.479, "bond_order": 0.92, "charge": -0.16}]}], "barrier": {"at_25_C_kJ_per_mol": {"ωB97M-V": 89.8, "PBE0-D3(BJ)": 98.9, "r²SCAN-D4": 94.5, "LC-ωPBE-D3(BJ)": 111.2, "ωB97M-V in C-PCM": 107.3}, "range_over_the_methods_kJ_per_mol": 21.4, "that_range_as_percent_of_ωB97M-V's_barrier": 24, "by_ωB97M-V_it_runs": "from the separate reactants to intermediate 2", "its_parts_by_ωB97M-V_kJ_per_mol": {"energy_in_a_vacuum": 72.4, "the_continuum": -41.0, "zero_point_energy": 5.2, "thermal_enthalpy": 2.1, "minus_T_times_entropy": 51.1}, "the_same_rise_by_the_structures'_B3LYP-D4_kJ_per_mol": 108.3}, "rates": [{"celsius": 25, "barrier_by_ωB97M-V_kJ_per_mol": 89.8, "log10_of_the_rate_per_second_with_1_mol_per_L_of_etchant_with_its_parts_together": {"ωB97M-V": -2.9, "PBE0-D3(BJ)": -4.5, "r²SCAN-D4": -3.8, "LC-ωPBE-D3(BJ)": -6.7, "ωB97M-V in C-PCM": -6.0}}, {"celsius": 80, "barrier_by_ωB97M-V_kJ_per_mol": 99.8, "log10_of_the_rate_per_second_with_1_mol_per_L_of_etchant_with_its_parts_together": {"ωB97M-V": -1.9, "PBE0-D3(BJ)": -3.2, "r²SCAN-D4": -2.6, "LC-ωPBE-D3(BJ)": -5.0, "ωB97M-V in C-PCM": -4.5}}], "net_reaction": {"about": "That bond's reaction with the neutral reagent, between separate molecules in the continuum with no explicit water, each at 1 mol/L but for water, which is pure. Against eight measured equilibria, ωB97M-V's net reactions are 28 kJ/mol (109%) too favourable for the four in which HF replaces a borate's OH, and 6 (47%) off on average for the rest. Against the NBS tables (Wagman et al., J. Phys. Chem. Ref. Data 11, Suppl. 2, 1982), ωB97M-V in SMD hydrates a lone HF 14 kJ/mol (43%) too weakly, and a water 4 kJ/mol (16%) too strongly, which by itself makes the side with HF too high.", "smiles": "F + [GeH3][SiH2][GeH3] >> F[SiH2][GeH3] + [GeH4]", "free_energy_at_25_C_kJ_per_mol": {"ωB97M-V": -91.7, "PBE0-D3(BJ)": -72.5, "r²SCAN-D4": -87.4, "LC-ωPBE-D3(BJ)": -81.4, "CCSD(T)": -86.2, "ωB97M-V in C-PCM": -91.9}, "energy_without_thermal_terms_by_ωB97M-V_kJ_per_mol": -83.6}, "other_saddles_or_held_points": {"about": "These are the structures' own B3LYP-D4 energies, with no thermal terms, above the reactants' complex. None is on the paths above.", "list": [{"between": ["the reactants' complex", "intermediate 2"], "is_a_saddle": false, "energy_kJ_per_mol": 91.0, "changing_bonds_ang": ["Si–Ge 4.31"]}]}, "starts_in_the_search": 8616, "series": ["Si–GeH₃, with H or GeH₃ on the centre, in which what changes is the number of GeH₃ groups on the centre", "Si(GeH₃)–GeH₃, with H or OH on the centre, in which what changes is the number of OH groups on the centre", "Si(GeH₃)–GeH₃, with H or F on the centre, in which what changes is the number of F groups on the centre", "MH₂ with two M′H₃ groups, one of which leaves, in which what changes is the elements M and M′", "SiH₂(GeH₃)–GeH₃ with each etchant"], "structures_ang": {"the separate cluster": ["Ge -1.961 -0.333 0.190", "Si 0.163 0.576 0.803", "Ge 1.845 -0.081 -0.761", "H -2.370 0.162 -1.212", "H -1.897 -1.874 0.157", "H -3.062 0.081 1.189", "H 0.534 0.108 2.167", "H 0.075 2.062 0.844", "H 1.973 -1.617 -0.805", "H 3.225 0.506 -0.394", "H 1.476 0.410 -2.177"], "the reactants' complex": ["Ge -0.198 -0.120 2.688", "Si 0.380 1.527 1.055", "Ge -1.522 2.869 0.513", "F 4.369 0.893 0.505", "C -3.121 -1.283 -0.320", "C -1.726 -1.236 -0.866", "O -1.535 -0.244 -1.721", "O -0.844 -2.030 -0.550", "O 0.863 0.182 -2.860", "O 3.248 -1.252 0.828", "O 1.807 -1.939 -1.301", "H -1.520 -0.822 2.326", "H -0.375 0.546 4.069", "H 0.895 -1.204 2.827", "H 0.903 0.872 -0.168", "H 1.457 2.397 1.601", "H -1.835 3.842 1.670", "H -2.768 1.993 0.280", "H -1.276 3.706 -0.761", "H 0.870 -2.036 -1.011", "H -3.841 -1.347 -1.150", "H -3.323 -0.345 0.220", "H -3.242 -2.138 0.356", "H 1.745 -1.190 -1.928", "H 0.829 0.165 -3.830", "H 1.159 1.078 -2.630", "H 3.888 0.021 0.640", "H 2.629 -1.215 1.575", "H 2.691 -1.500 0.030", "H -0.605 -0.192 -2.088"], "saddle 1": ["Ge -1.001 -0.724 1.560", "Si -0.355 1.443 2.346", "Ge -2.178 2.668 1.183", "F 1.168 0.520 3.304", "C -0.736 -3.190 -2.833", "C -0.041 -1.991 -2.264", "O 0.955 -2.069 -1.544", "O -0.609 -0.846 -2.592", "O 0.238 1.479 -1.546", "O 2.937 -0.273 1.781", "O 2.263 0.006 -0.522", "H -1.625 -0.663 0.148", "H -2.101 -1.291 2.492", "H 0.136 -1.768 1.525", "H 0.725 2.202 1.664", "H -0.756 1.856 3.714", "H -3.633 2.139 1.382", "H -2.035 2.661 -0.381", "H -2.300 4.194 1.499", "H -0.192 -0.041 -2.165", "H -0.128 -4.091 -2.689", "H -0.952 -3.035 -3.900", "H -1.701 -3.311 -2.314", "H 1.610 0.726 -0.691", "H 0.492 2.113 -2.236", "H -0.520 1.889 -1.088", "H 2.214 0.066 2.438", "H 3.737 0.257 1.933", "H 2.584 -0.118 0.672", "H 1.803 -0.807 -0.875"], "intermediate 1": ["Ge -1.202 0.493 1.340", "Si 0.908 1.428 1.980", "Ge 0.075 3.777 1.496", "F 1.618 -0.266 2.309", "C -2.253 -3.599 -1.057", "C -1.037 -2.728 -1.080", "O -0.083 -3.120 -0.264", "O -0.954 -1.720 -1.790", "O 0.789 2.280 -1.961", "O 2.039 -1.542 0.106", "O 1.150 -0.260 -1.926", "H -1.566 0.902 -0.106", "H -2.324 1.077 2.237", "H -1.325 -1.047 1.423", "H 1.986 1.626 0.974", "H 1.161 1.764 3.406", "H -1.211 4.319 2.210", "H -0.291 4.038 -0.016", "H 1.104 4.933 1.756", "H 0.272 -0.785 -1.900", "H -2.803 -3.390 -0.123", "H -1.966 -4.660 -1.043", "H -2.901 -3.380 -1.914", "H 0.264 2.523 -2.740", "H 0.370 2.753 -1.217", "H 0.971 0.746 -1.861", "H 1.944 -1.089 0.991", "H 2.910 -1.968 0.091", "H 1.649 -0.607 -1.113", "H 0.705 -2.498 -0.207"], "saddle 2": ["Ge -0.038 -0.988 1.793", "Si -1.998 0.353 1.492", "Ge -2.637 -2.287 -0.892", "F -1.774 1.684 2.462", "C 2.735 0.829 -0.908", "C 1.679 1.615 -0.194", "O 0.470 1.489 -0.426", "O 2.119 2.435 0.730", "O -0.424 -0.297 -2.074", "O 0.269 3.620 2.135", "O 1.462 -2.044 -2.391", "H 0.512 -1.575 0.486", "H -0.357 -2.149 2.757", "H 1.055 -0.112 2.441", "H -2.245 0.915 0.153", "H -3.226 -0.273 2.032", "H -2.185 -3.756 -1.305", "H -4.139 -2.404 -1.399", "H -2.941 -2.640 0.628", "H 1.359 2.894 1.227", "H 2.754 -0.180 -0.464", "H 3.725 1.287 -0.793", "H 2.472 0.724 -1.968", "H -0.072 0.404 -1.420", "H 0.325 -0.977 -2.217", "H -1.206 -0.843 -1.622", "H -0.105 4.398 1.692", "H -0.485 3.014 2.265", "H 1.097 -2.882 -2.719", "H 1.798 -2.251 -1.502"], "intermediate 2": ["Ge -0.474 1.436 2.642", "Si -1.789 0.582 0.840", "Ge -0.300 -2.555 1.802", "F -2.174 1.910 -0.079", "C 0.617 3.414 -1.321", "C 0.861 1.937 -1.317", "O 0.523 1.200 -2.247", "O 1.480 1.506 -0.237", "O 2.093 -1.107 0.027", "O -1.242 -2.632 -1.842", "O 0.931 -1.345 -2.256", "H -0.204 2.943 2.434", "H 0.878 0.710 2.753", "H -1.225 1.266 3.980", "H -3.112 0.045 1.229", "H -1.082 -0.287 -0.119", "H -0.782 -3.413 3.060", "H -1.350 -3.245 0.791", "H -1.295 -1.320 2.120", "H 1.677 0.524 -0.221", "H 1.577 3.922 -1.513", "H 0.260 3.741 -0.334", "H -0.099 3.682 -2.105", "H 3.015 -1.347 0.217", "H 1.470 -1.417 -1.398", "H 1.524 -1.600 0.692", "H -1.260 -3.485 -2.305", "H -1.291 -2.857 -0.888", "H 0.721 -0.347 -2.299", "H 0.052 -1.863 -2.105"], "saddle 3": ["Ge 0.119 -1.165 1.771", "Si -1.930 0.070 1.785", "Ge -2.587 -2.024 -1.091", "F -1.622 1.418 2.718", "C 2.678 0.907 -0.842", "C 1.546 1.648 -0.196", "O 0.362 1.468 -0.497", "O 1.903 2.490 0.748", "O -0.307 -0.321 -2.327", "O -0.060 3.638 2.028", "O 1.686 -2.064 -2.391", "H 0.492 -1.673 0.370", "H -0.010 -2.380 2.713", "H 1.259 -0.267 2.294", "H -2.382 0.642 0.502", "H -3.034 -0.587 2.520", "H -2.585 -3.604 -1.166", "H -4.133 -1.772 -1.300", "H -2.571 -1.905 0.502", "H 1.100 2.928 1.192", "H 2.713 -0.101 -0.396", "H 3.639 1.406 -0.668", "H 2.485 0.791 -1.916", "H -0.053 0.360 -1.628", "H 0.459 -0.973 -2.380", "H -1.195 -0.944 -1.902", "H -0.578 4.245 1.476", "H -0.687 2.937 2.292", "H 1.896 -2.247 -1.460", "H 1.398 -2.919 -2.750"], "the products' complex": ["Ge 2.346 -0.322 1.656", "Si 0.276 0.790 2.076", "Ge -1.467 -2.893 1.101", "F -0.393 -0.015 3.365", "C 0.875 -1.984 -2.295", "C 0.290 -0.627 -2.039", "O 0.936 0.419 -2.119", "O -0.986 -0.653 -1.712", "O -2.269 1.605 -1.525", "O -1.087 3.705 -0.249", "O 1.139 2.160 0.003", "H 2.593 -1.428 2.707", "H 3.517 0.680 1.735", "H 2.366 -0.974 0.263", "H -0.758 0.657 1.035", "H 0.407 2.170 2.590", "H -1.715 -3.687 -0.193", "H -2.421 -1.689 1.160", "H -1.719 -3.805 2.316", "H -1.390 0.273 -1.596", "H 0.313 -2.482 -3.100", "H 0.765 -2.598 -1.388", "H 1.934 -1.903 -2.566", "H -1.884 2.376 -1.030", "H -3.117 1.420 -1.092", "H -0.011 -2.403 1.129", "H -0.223 3.251 -0.097", "H -1.451 3.857 0.636", "H 2.041 2.513 0.027", "H 1.093 1.588 -0.798"]}, "run_times": ["search by a learned potential (OrbMol-v2) plus a model of solvation (30 atoms): 735 s on 32 vCPUs (AMD EPYC).", "convergence of saddles, with the descents to their ends, by B3LYP-D4 in C-PCM water, in PySCF, 5 runs (30 atoms): 767 to 2,022 s each on 16 vCPUs (AMD EPYC, Intel Xeon).", "relaxation of the lowest candidates by B3LYP-D4 in C-PCM water, in PySCF, 5 runs (30 atoms): 509 to 675 s each on 16 vCPUs (AMD EPYC, Intel Xeon).", "vibrations by B3LYP-D4 in C-PCM water, in PySCF, 8 runs (30 atoms): 654 to 1,168 s each on 32 vCPUs (AMD EPYC, Intel Xeon).", "def2-TZVPD single points in PySCF, in four functionals in SMD water, and in ωB97M-V also in C-PCM and a vacuum, 9 runs (30 atoms): 614 to 924 s each on 8 vCPUs (AMD EPYC, Intel Xeon).", "search by a learned potential (OrbMol-v2) plus a model of solvation, 3 runs (11 to 19 atoms): 15 to 799 s each on 16 vCPUs (AMD EPYC, Intel Xeon).", "relaxation of the lowest candidates by B3LYP-D4 in C-PCM water, in PySCF, 6 runs (2 to 19 atoms): 12 to 205 s each on 4 vCPUs (AMD EPYC, Intel Xeon).", "vibrations by B3LYP-D4 in C-PCM water, in PySCF, 4 runs (2 to 11 atoms): 7 to 201 s each on 4 vCPUs (AMD EPYC).", "vibrations by B3LYP-D4 in C-PCM water, in PySCF, 2 runs (19 atoms): 214 to 224 s each on 16 vCPUs (AMD EPYC).", "def2-TZVPD single points in PySCF, in four functionals in SMD water, and in ωB97M-V also in C-PCM and a vacuum, 6 runs (2 to 19 atoms): 11 to 358 s each on 4 vCPUs (AMD EPYC, Intel Xeon).", "search by a learned potential (OrbMol-v2) plus a model of solvation, 3 runs (2 to 8 atoms): 11 to 27 s each on 4 vCPUs (AMD EPYC)."]}